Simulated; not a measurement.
{"formula": "Cr2TeSe2", "space_group": "Immm", "property": "plasma frequency and Fermi velocity", "method": {"name": "r²SCAN", "program": "The DFT code and BoltzTraP2 26.3.1", "known_error": "In our tests on 28 metals, its plasma frequencies missed the measured ones by 13% in the median and were mostly too high, most of all in the magnets Fe and FeSn, at 1.7 and 2.6 times the measured."}, "notes": ["BoltzTraP2 interpolated the bands from 6084 irreducible k-points. The sums over the Fermi surface are at 300 K, without spin–orbit coupling. The plasma frequency is Drude's, unscreened. All electrons are taken to have one mean free path λ, which isn't calculated. Correlations that make electrons heavier are left out.", "These are the figures of the magnetic order that is given, and can change much with that order.", "The remaining notes are on the crystal's structure and ground state.", "Without a U, r²SCAN can turn an insulating sulfide or selenide with moments into a metal, as r²SCAN did GaV₄S₈ in our tests, though most such metals had no gap in HSE06 either.", "r²SCAN can give a metal moments that are too large, or that the real one lacks, and can choose the wrong order.", "r²SCAN's large moments on Cr made several metals' volumes over 5% too large in our tests."], "structure": {"cell": {"a": 3.759, "b": 5.042, "c": 12.216}, "sites": [["Cr", "4i", 0, 0, 0.1638], ["Te", "2b", 0, 0.5, 0.5], ["Se", "4j", 0.5, 0, 0.3033]], "relaxed_in": "r²SCAN", "starting_structure": "a calculated one from the Alexandria database"}, "values": {"plasma_frequency_eV": 1.41, "rms_fermi_velocity_1e5_m_per_s": 2.35, "resistivity_times_mean_free_path_1e-16_ohm_m2": 68.1, "lowest_plasma_frequency_eV": 1.06, "highest_plasma_frequency_eV": 1.89, "resistivity_times_mean_free_path_along_best_axis_1e-16_ohm_m2": 39.8, "resistivity_times_mean_free_path_along_worst_axis_1e-16_ohm_m2": 106, "spin_polarisation_of_current_percent": 100}, "ground_state": {"method": "r²SCAN", "program": "dft", "energy_above_hull_meV_per_atom": 114, "magnetic_order": "ferromagnetic"}, "notes_on_the_results": {"notes": ["The plasma frequency is 1.89 eV along b, 1.12 along c and 1.06 along a, with a root mean square of 1.41.", "The resistivity times λ is 39.8 × 10⁻¹⁶ Ω m² along b, 106 along c and 106 along a, with a harmonic mean of 68.1.", "The mean plasma frequency is 1.41 eV for the majority spin and 0.04 eV for the minority spin, which add in squares. In these sums the two spins have 0.32 and 0.00 states per eV and atom. With one relaxation time, the current's spin polarisation is 100%, in favour of the majority spin."]}, "run_times": {"this_property": ["r²SCAN single point with band energies, 16 runs (5 atoms, 784 k-points, spin-polarised): from 10 s (bands at 306 k-points) to 50 s (bands at 1,014 k-points) on 16 vCPUs, summing to 7.3 min.", "BoltzTraP2, band interpolation and Boltzmann transport, 4 runs (5 atoms): from 3 s (7 bands, 112 irreducible k-points) to 25 s (8 bands, 2,155 irreducible k-points) on 4 vCPUs (AMD EPYC), summing to 37 s.", "BoltzTraP2, band interpolation and Boltzmann transport (5 atoms, 8 bands, 6,084 irreducible k-points): 1.9 min on 32 vCPUs (Intel Xeon).", "Together these used 3.0 vCPU-hours."]}}